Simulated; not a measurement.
{"formula": "Hg4TeSe2S", "space_group": "I-42m", "property": "Bader charges", "method": {"name": "r²SCAN+rVV10, with Bader's analysis of the density", "program": "our DFT code", "known_error": "In our tests on over 100 crystals, our DFT code's and VASP's mean charges of an element differed by 0.01 e in the median, and by about 0.3 e at most, in perchlorates, where our DFT code's match a calculation with all the electrons."}, "notes": ["A Bader charge is not an oxidation state: in a salt it's usually smaller, and in an alloy it also counts how the atoms share the space.", "Our own script averages the atoms' charges, and gives any maximum of the density on a bond between two like atoms of a non-metal or metalloid to those atoms.", "Electrons between the atoms, as in an electride, count as an atom's unless the density has a maximum there.", "The values leave out spin–orbit coupling."], "caution": "The crystal's structure or ground state is in some doubt; see the notes after the results.", "values": {"mean_charges_e": {"Hg": 0.4, "Te": -0.15, "Se": -0.44, "S": -0.58}, "mean_basin_volumes_Å3": {"Hg": 27.4, "Te": 38.0, "Se": 30.7, "S": 26.5}}, "structure": {"cell": {"a": 6.181, "c": 12.323}, "sites": [["Hg", "8i", 0.2331, 0.2331, 0.374], ["Te", "2a", 0, 0, 0], ["Se", "4d", 0, 0.5, 0.25], ["S", "2b", 0, 0, 0.5]], "relaxed_in": "r²SCAN+rVV10", "starting_structure": "a calculated one from the Alexandria database"}, "ground_state": {"method": "r²SCAN+rVV10", "program": "our DFT code", "energy_above_hull_meV_per_atom": 30, "magnetic_order": "none"}, "notes_on_the_results": {"notes": ["The remaining notes are on the crystal's structure and ground state.", "The ground state's bands, in r²SCAN+rVV10, touch or overlap only slightly, and that functional can close a real gap."]}, "run_times": {"this_property": ["Our DFT code, r²SCAN+rVV10 single point with Bader charges (8 atoms, 392 k-points): 31 s on 4 vCPUs (AMD EPYC)."]}}